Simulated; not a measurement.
{"formula": "NiRu5Ga6", "space_group": "Immm", "property": "optical response and colour of a metal", "method": {"name": "r²SCAN", "program": "dft", "known_error": "In our tests on 21 metals, its reflectance near 633 nm missed the measured one by 4 percentage points in the median, but by 19 to 28 in copper, TiN and AuAl₂, and in an earlier test by 38 in VN."}, "notes": ["The spectrum is that of independent particles, without local fields or spin–orbit coupling. The free electrons' damping isn't calculated, but taken as 0.1 eV. The transitions between bands are smeared by 0.1 eV, and their lifetimes, which would smooth peaks and dips, are left out.", "A reflectance is a flat surface's at normal incidence, and the colour is that of its mirror reflection in daylight. They and ε are means over polarisations. The film is free-standing and has that mean ε, and the sunlight is AM1.5G. The sphere is far smaller than the wavelength, and a value for a range is a mean over photon energy. The dip is the lowest clear local minimum from 390 to 750 nm, and its place is only rough.", "The lowest plasmon is taken as the first energy at which ε₁ rises through zero with an ε₂ under 2, or under 5 if that zero is sharp. The strongest peak of energy loss can lie far higher. Over 8 eV ε₁ often grazes zero, so the plasmon can be many eV wide, and another zero could have counted. Its energy hasn't been tested against measurement."], "structure": {"cell": {"a": 4.208, "b": 5.989, "c": 12.643}, "sites": [["Ni", "2a", 0, 0, 0], ["Ru", "2d", 0.5, 0, 0.5], ["Ru", "4i", 0, 0, 0.3308], ["Ru", "4j", 0.5, 0, 0.1574], ["Ga", "4h", 0, 0.2436, 0.5], ["Ga", "8l", 0, 0.2521, 0.1675]], "relaxed_in": "r²SCAN", "starting_structure": "a calculated one from the Alexandria database"}, "values": {"unscreened_plasma_energy_of_free_electrons_eV": 5.03, "least_unscreened_plasma_energy_over_polarisations_eV": 4.59, "polarisation_of_plasmon_and_onset": "along a", "lowest_plasmon_eV": 20.04, "interband_onset_eV": null, "reflectance_percent": {"450 nm": 42, "550 nm": 44, "633 nm": 42, "650 nm": 42}, "permittivity_at_633_nm": {"ε1": 3.5, "ε2": 13}, "dip_in_reflectance": {"wavelength_nm": 410, "reflectance_percent": 39}, "interband_ε2": {"0.5 eV": 66, "0.75 eV": 27, "1 eV": 15, "1.25 eV": 9.5, "1.5 eV": 9.4, "2 eV": 13, "3 eV": 11, "5 eV": 5.4}, "colour_CIELAB": {"L*": 72, "a*": -3, "b*": 2, "C*": 3}, "sunlight_absorbed_by_an_opaque_piece_percent": 43, "daylight_through_a_10_nm_film_percent": 32, "width_of_hyperbolic_range_eV": 0.0, "absorption_of_a_small_sphere_in_water_um2_per_um3": {"400 to 700 nm": 17, "700 to 1350 nm": 9.5}, "mean_interband_ε2_from_800_to_2500_nm": 20}, "ground_state": {"method": "r²SCAN", "program": "dft", "energy_above_hull_meV_per_atom": 5, "magnetic_order": "none"}, "notes_on_the_results": {"notes": ["The free electrons' plasma energy is 5.03 eV (5.5 along a, 5.0 along b and 4.6 along c). The plasmon is given for light polarised along a, where the crystal conducts best. That polarisation's ε₁ first rises through zero at 1.65 eV, but with an ε₂ of 9.5 that is too damped to count as a plasmon. The lowest zero that is sharp, or has little loss, is the plasmon at 20.04 eV.", "Up to 8 eV, the mean ε₂ of the transitions between bands has local peaks of 14 at 2.3 eV and 13 at 7.6 eV. For light polarised along a, the ε₂ of the transitions between bands is already over 1 at 0.3 eV, the lowest energy that is looked at, so no onset is given. A clear window, in which it stays under 1 just above the plasmon, is looked for only where the plasmon lies under 5 eV.", "At 633 nm, depending on the polarisation, it reflects 41% along a, 40% along b and 46% along c, a contrast of 6 points.", "Between 0.5 and 5 eV, a small sphere of it in water absorbs with its most prominent peak at 4.80 eV, where its cross-section for each volume is 55 μm² per μm³ and ε is 0.70 + 6.5i for the polarisation that absorbs most. The sphere's plasmon needs ε₁ near −3.5 and a small ε₂.", "From 3.72 eV to 4.51 eV, ε₁ is negative for one polarisation and positive for another, and that is the widest of several such stretches. But to count as hyperbolic it has to be larger in size than ε₂ in both, and no such range is 0.05 eV wide. Within that stretch it comes nearest at 3.88 eV, where ε is −0.72 + 11i along a, 1.1 + 10i along b and 0.24 + 11i along c."]}, "run_times": {"this_property": ["r²SCAN single point with independent-particle optics (12 atoms, 432 k-points, 171 bands, k·p interpolation between the k-points): 4.7 min on 4 vCPUs (AMD EPYC)."]}}